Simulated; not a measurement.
{"formula": "Fe4Ni3", "space_group": "I4/mmm", "property": "magnetocrystalline anisotropy and orbital moments", "method": {"name": "r²SCAN with spin–orbit coupling, in the projected form, by second variation, summed by tetrahedra", "program": "dft", "known_error": "On 20 ferromagnetic metals in our tests, given their measured structures and orders, it had the measured easy direction for 16 and the anisotropy constant within a factor of two for 10, but another order can reverse its sign. r²SCAN has no unique form for spins that can tilt. On 60 random magnets with small cells, in the DFT code but with smearing, older PAW data and coarser k-meshes, the spin–orbit part in its multicollinear form, which we trust less, differed from the projected form's by a median of 21%, and had the other sign for 6. In the projected form, second variation came within 10% of self-consistent runs for 56 of the 58 of those that had both."}, "notes": ["The anisotropy field is 2K/M, the magnetic hardness is √(K/μ₀M²), and the bound on the energy product is for a coercivity as large as that field.", "The anisotropy is for 0 K, and includes the dipolar energy. We haven't tested the orbital moments against measurements.", "An element's sites are numbered as they come in the structure.", "The remaining notes are on the crystal's structure and ground state.", "r²SCAN puts the magnetic metals Cr, Fe and Co too low in energy beside many of their compounds, so one that has been made can seem unstable, most of all where that element is among its competing phases.", "r²SCAN can give a metal moments that are too large, or that the real one lacks, and can choose the wrong order."], "caution": "The crystal's structure or ground state is in some doubt; see the notes after the results.", "structure": {"cell": {"a": 2.84, "c": 19.83}, "sites": [["Fe", "4e", 0, 0, 0.1469], ["Fe", "4e", 0, 0, 0.4277], ["Ni", "2a", 0, 0, 0], ["Ni", "4e", 0, 0, 0.2865]], "relaxed_in": "r²SCAN", "starting_structure": "a calculated one from the Alexandria database"}, "values": {"anisotropy_constant_MJ_per_m3": 0.36, "anisotropy_energy_meV_per_magnetic_atom": 0.026, "easy_axis": "c", "direction_is_clear_of_the_k_point_error": true, "anisotropy_field_T": 0.45, "magnetic_hardness_parameter": 0.34, "bound_on_the_energy_product_kJ_per_m3": 561, "spin_magnetisation_T": 2.01, "orbital_moments_μB": {"spins along c": {"Fe1": 0.051, "Fe2": 0.055, "Ni1": 0.061, "Ni2": 0.062}, "spins along a": {"Fe1": 0.042, "Fe2": 0.049, "Ni1": 0.059, "Ni2": 0.049}}}, "ground_state": {"method": "r²SCAN", "program": "dft", "energy_above_hull_meV_per_atom": 73, "magnetic_order": "ferromagnetic"}, "notes_on_the_results": {"notes": ["Spin–orbit coupling is added to the collinear state by second variation. In r²SCAN the spin moments within atomic spheres are Fe1 2.97, Fe2 3.01, Ni1 0.96, Ni2 0.75 μB. The magnetic atoms are taken to be those of Fe1, Fe2, Ni1 and Ni2.", "The easy axis is c. Spins at right angles to it, along a, cost 0.0258 meV per magnetic atom more, so K = 0.362 MJ/m³, to within about 0.029 from the k-points and how they are summed.", "In meV per magnetic atom, the energy along a less that along c is made of +0.043 from spin–orbit coupling in second variation with smearing, −0.004 from removing the smearing and −0.013 from the dipolar fields between the atoms (without a sample's shape). Half the change in each element's spin–orbit energy is Fe +0.074, Ni −0.030. That splits what two elements cause together equally between them, and would add up to the first part if second order were exact.", "Orbital moments are means over a site's atoms, projected on orthogonalised (Löwdin) atomic orbitals, in second variation, and positive where parallel to the atom's spin.", "The dipolar part is summed over the spin density of the run without spin–orbit coupling. It leaves out each atom's field on itself, taking an atom to be all the points that lie nearest to it. With touching spheres as the atoms, it would be −0.0125 meV per magnetic atom, in place of −0.0131.", "In its projected form, r²SCAN sees the spin density only along the direction that is being tested, so a tilt of the spins away from that direction has no exchange field.", "The finest k-mesh has 5,400 points. The directions' energies are summed on it by tetrahedra, which have no smearing but converge more slowly with the k-mesh. The density, the spin and orbital moments and the elements' shares have a Gaussian smearing of 0.1 eV. The PAW data and the cutoff, of 561 eV, are the defaults of the DFT code.", "The remaining notes are on the crystal's structure and ground state.", "Another structure of this formula, one from Alexandria in space group P-1, lies 43 meV per atom below the crystal."]}, "run_times": {"this_property": ["r²SCAN single point (7 atoms, 675 k-points, spin-polarised): 16 s on 4 vCPUs (Intel Xeon).", "NumPy and SciPy, dipolar sum over the spin density: 2 s on 4 vCPUs (Intel Xeon).", "r²SCAN single point with force-theorem magnetic anisotropy, continued from the converged state (7 atoms, 675 k-points, 5,400-point k-mesh for the non-self-consistent bands, spin-polarised): 2.1 min on 4 vCPUs (Intel Xeon).", "Together these used 9.5 vCPU-minutes."]}}